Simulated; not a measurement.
{"formula": "MgGa2Se4", "space_group": "I-42m", "property": "spin–orbit splittings at the band edges", "method": {"name": "r²SCAN with spin–orbit coupling", "program": "dft", "known_error": "In our tests on 11 semiconductors with no atom heavier than tellurium, r²SCAN's split-off energies were typically 5% under the measured ones (in Carrier and Wei, arXiv:cond-mat/0403409), while its gaps are usually too narrow, and its spin splittings have had only one test against measurement (Sakano et al., arXiv:1205.3005)."}, "notes": ["The bands, and so the gap, were made self-consistent with spin–orbit coupling, with no atom moved.", "The remaining notes are on the crystal's structure and ground state.", "The gap in r²SCAN+rVV10 is typically 20 to 30% too narrow, by our tests."], "caution": "The crystal's structure or ground state is in some doubt; see the notes after the results.", "values": {"r²SCAN_gap_without_the_coupling_eV": 1.73, "r²SCAN_gap_with_the_coupling_eV": 1.62, "valence_top_at": "Γ", "conduction_bottom_at": "Γ", "valence_spin_splitting_meV": 0, "valence_spin_splitting_coefficient_α_eV_Å": 0.07, "conduction_spin_splitting_meV": 0, "conduction_spin_splitting_coefficient_α_eV_Å": 0.1}, "measured": ["Measured on MgGa2Se4 (defect chalcopyrite-like, tetragonal, I-4): band gap 2.96 eV (powder, 300 K, UV-Vis-NIR diffuse reflectance)."], "structure": {"cell": {"a": 5.457, "c": 11.683}, "sites": [["Mg", "2a", 0, 0, 0], ["Ga", "4d", 0, 0.5, 0.25], ["Se", "8i", 0.2281, 0.2281, 0.375]], "relaxed_in": "r²SCAN+rVV10", "starting_structure": "a calculated one from the Alexandria database"}, "ground_state": {"method": "r²SCAN+rVV10", "program": "dft", "energy_above_hull_meV_per_atom": 17, "magnetic_order": "none"}, "notes_on_the_results": {"notes": ["Without the coupling, neither edge is a threefold level that lies clear of the other bands, so no split-off energy is given.", "Spins at the valence edge: the band's two branches lie within 1 meV of each other. Near Γ they part by 2αk, with a linear coefficient α of 0.07 eV Å across [0 0 1] and next to nothing along it. The two branches carry next to no spin.", "Spins at the conduction edge: the band's two branches lie within 1 meV of each other. Near Γ they part by 2αk, with a linear coefficient α of 0.10 eV Å across [0 0 1] and next to nothing along it. The spins turn the opposite way to k as k goes round the point, in Dresselhaus's pattern. Their component along any one axis makes up at most 50% of their squared length, with each direction of k weighted by its splitting squared. Rashba's pattern makes up 0% of the spins' squared length, with the same weights.", "The remaining notes are on the crystal's structure and ground state.", "The crystal lies 17 meV per atom above another structure of this formula, one built by analogy with a form of ZnGa₂Se₄, in space group I-4."]}, "run_times": {"this_property": ["r²SCAN single point, 2 runs (7 atoms): 5 s (75 k-points) and 11 s (245 k-points) on 4 vCPUs (AMD EPYC).", "r²SCAN single point with band energies, 2 runs (7 atoms, 75 k-points): 8 s (bands at 10 k-points) and 11 s (bands at 39 k-points) on 4 vCPUs (AMD EPYC).", "r²SCAN+SOC single point with band energies (7 atoms, 75 k-points, with a search for the band edges over many further k-points): 19 s on 16 vCPUs (AMD EPYC).", "Together these used 7.4 vCPU-minutes."]}}